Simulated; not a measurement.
{"formula": "SrCo3Ga2", "space_group": "P6/mmm", "property": "relaxed structure and formation energy", "method": {"name": "r²SCAN", "program": "dft", "known_error": "On magnetic metals in our tests, it missed measured formation enthalpies by 0.08 eV per atom and volumes by 2% on average. Its competing phases and elements may have used any of our builds. Put on one zero, their energies agreed within 0.13 meV per atom in nine of ten, but about one magnetic run in fifty ended in another state."}, "notes": ["A learned potential took the relaxation's first steps, and DFT finished it. No distortion of lower symmetry was looked for, except any that an order of spins or orbitals brings, so the crystal may be unstable against one.", "The hull is built from a list of measured and predicted phases of these elements, in the same method. Most of those were relaxed by a learned potential and then loosely by DFT, which in a few left the potential's cell as it was.", "In our tests the cohesive energies of 22 transition metals missed by 0.4 eV per atom on average, and a compound carries its elements' errors in proportion.", "The states at the Fermi level are averaged over about 0.1 eV.", "Our list of phases has no other structure of this formula, so none was compared.", "r²SCAN puts the magnetic metals Cr, Fe and Co too low in energy beside many of their compounds, so one that has been made can seem unstable, most of all where that element is among its competing phases. In our tests, the formation energies of CoSb, Co₂P, Zr₂Co, HfCo₂, FeGe, FeSi and Cr₃Si lay about 0.1 to 0.2 eV per atom above measured ones, but those of Pt's alloys with Cr or Fe (CrPt₃, FePt, FePt₃ and Fe₃Pt) lay about as far below.", "r²SCAN can give a metal moments that are too large, or that the real one lacks, and can choose the wrong order."], "caution": "Some of these results are doubtful; see the notes after them.", "structure": {"cell": {"a": 5.444, "c": 3.79}, "sites": [["Sr", "1a", 0, 0, 0], ["Co", "3g", 0.5, 0, 0.5], ["Ga", "2c", "1/3", "2/3", 0]], "relaxed_in": "r²SCAN", "before_relaxation": {"source": "a calculated one from the Alexandria database", "space_group": "P6/mmm", "cell": {"a": 5.376, "c": 3.808}, "sites": [["Sr", "1a", 0, 0, 0], ["Co", "3g", 0.5, 0, 0.5], ["Ga", "2c", "1/3", "2/3", 0]]}}, "values": {"formation_energy_eV_per_atom": -0.066, "energy_above_hull_meV_per_atom": 235, "cohesive_energy_eV_per_atom": 3.67, "band_gap_eV": 0.0, "states_at_fermi_level_per_eV_per_atom": 0.61, "unenhanced_sommerfeld_coefficient_mJ_per_K2_per_mol_of_atoms": 1.43, "density_g_per_cm3": 6.89, "volume_Å3_per_atom": 16.21, "magnetic_order": "ferromagnetic", "kind_of_order_is_decided_in_this_method": false, "net_moment_μB_per_formula_unit": 3.48, "dimensions_of_bonding": 3, "is_polar": false, "nearest_neighbours_Å": {"Co–Ga": 2.46, "Sr–Ga": 3.14}, "neighbours": {"Sr": "6 Ga at 3.14 Å, 12 Co at 3.32 Å and 2 Sr at 3.79 Å", "Co": "4 Ga at 2.46 Å, 4 Co at 2.72 Å and 4 Sr at 3.32 Å", "Ga": "6 Co at 2.46 Å, 3 Ga at 3.14 Å and 3 Sr at 3.14 Å"}, "lowest_mixture_of_other_formulas": [{"formula": "SrGa2", "space_group": "P6/mmm", "share_of_atoms": 0.5, "formation_energy_eV_per_atom": -0.602, "structure_is_from": "the Materials Project"}, {"formula": "Co", "share_of_atoms": 0.5}], "energy_above_that_mixture_meV_per_atom": 235, "lower_form_from_the_search_of_magnetic_orders": {"space_group": "P6/mmm", "cell": {"a": 5.229, "c": 4.062}, "sites": [["Sr", "1a", 0, 0, 0], ["Co", "3g", 0.5, 0, 0.5], ["Ga", "2c", "1/3", "2/3", 0]]}}, "notes_on_the_results": {"notes": ["The search of magnetic orders also led to another form, with space group P6/mmm and 16.03 Å³ per atom, which is 5 meV per atom lower, and which the energy above the hull doesn't count. That form is ferromagnetic, with moments of up to 1.70 μB within atomic spheres.", "Neighbours in that form: Sr has 6 Ga at 3.02 Å and 12 Co at 3.31 Å. Co has 4 Ga at 2.53 Å, 4 Co at 2.61 Å and 4 Sr at 3.31 Å [icosahedron]. Ga has 6 Co at 2.53 Å, 3 Sr at 3.02 Å and 3 Ga at 3.02 Å.", "The other values and the later notes are of the crystal, and not of that form.", "The formation energy is relative to fcc Sr (ferromagnetic in r²SCAN, unlike the real metal; the moments lower that metal by about 8 meV per Sr atom), ferromagnetic fcc Co (lower in r²SCAN than its usual form) and α-Ga.", "The magnetic order is undecided, since the lowest states are too close to rank with confidence."]}, "run_times": {"relaxation_and_ground_state": ["The learned potential PET-OMat, first guess at the structure, which DFT may not use (6 atoms): 5 s on 4 vCPUs (AMD EPYC).", "r²SCAN single point, 12 runs: from 4 s (6 atoms, 441 k-points, light settings) to 35 s (6 atoms, 1,134 k-points, spin-polarised) on 4 vCPUs, summing to 3.0 min.", "r²SCAN single point, 7 runs (spin-polarised): from 12 s (12 atoms, 245 k-points, light settings) to 38 s (12 atoms, 567 k-points) on 16 vCPUs (Intel Xeon), summing to 2.6 min.", "r²SCAN relaxation (6 atoms, 490 k-points, spin-polarised, 6 steps): 45 s on 4 vCPUs (Intel Xeon).", "r²SCAN relaxation, 4 runs (12 atoms, spin-polarised): from 40 s (245 k-points, 6 steps) to 54 s (500 k-points, 5 steps) on 16 vCPUs (Intel Xeon), summing to 3.1 min.", "r²SCAN single point with band energies (6 atoms, 1,134 k-points, bands at 185 k-points, spin-polarised): 17 s on 16 vCPUs (Intel Xeon).", "Together these used 1.8 vCPU-hours."]}}